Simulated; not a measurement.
{"formula": "AcPuO4(OH)2", "space_group": "P-1", "property": "band gap", "method": {"name": "HSE06, without phonons or spin–orbit coupling", "program": "dft", "known_error": "We have no test on such magnets, and in our tests on four magnetic dioxides of actinides HSE06 missed the measured gap by 0.3 eV on average."}, "notes": ["Whether the gap is direct is judged in the zone of the magnetic cell, which is twice as large as the crystal's primitive cell and folds its bands.", "Spin–orbit coupling, which is left out, splits a partly filled f shell, and may change this gap markedly.", "The remaining notes are on the crystal's structure and ground state.", "A partly filled 5f shell has several states in r²SCAN, and a calculation can end in one that is up to 0.1 eV per atom above the lowest, with another gap and another ranking of the magnetic orders.", "r²SCAN puts the filled 5f levels of plutonium too high and the empty ones too low, so the real gap may be much wider than r²SCAN's, as it was by 1.5 to 2 eV in our tests of three dioxides.", "r²SCAN can choose the wrong magnetic order, or give one to a crystal that really has none."], "caution": "The crystal's structure or ground state is in some doubt; see the notes after the results.", "structure": {"cell": {"a": 4.747, "b": 6.587, "c": 4.622, "alpha": 68.45, "beta": 79.46, "gamma": 70.62}, "sites": [["Ac", "1a", 0, 0, 0], ["Pu", "1h", 0.5, 0.5, 0.5], ["O", "2i", 0.0708, 0.7709, 0.6194], ["O", "2i", 0.253, 0.5249, 0.2193], ["O", "2i", 0.4203, 0.2224, 0.7803], ["H", "2i", 0.0651, 0.324, 0.295]], "relaxed_in": "r²SCAN", "starting_structure": "a calculated one from the Alexandria database"}, "values": {"band_gap_eV": 3.4, "gap_type": "indirect", "least_direct_gap_eV": 3.44, "band_gap_with_spin_orbit_eV": null}, "ground_state": {"method": "r²SCAN", "program": "dft", "energy_above_hull_meV_per_atom": 25, "band_gap_eV": 2.02, "band_gap_with_spin_orbit_eV": 1.65, "magnetic_order": "antiferromagnetic"}, "notes_on_the_results": {"notes": ["HSE06 with spin–orbit coupling isn't set up here for magnets. The change that the coupling makes in r²SCAN would leave a gap of 3.02 eV, but what it does to this partly filled shell there needn't hold in HSE06.", "The remaining notes are on the crystal's structure and ground state.", "The crystal's relaxation moved far from the starting structure.", "The ground state's moments on plutonium are the spins alone, without the orbital moments that spin–orbit coupling brings. The real moments on plutonium, and their order, may be quite different, or they may vanish."]}, "run_times": {"this_property": ["HSE06 single point with band energies, 2 runs (20 atoms, 36 k-points, bands at 8 k-points, spin-polarised): 7.0 to 8.3 min each on 32 vCPUs (AMD EPYC).", "PBEsol+U single point, 2 runs (20 atoms, 12 k-points, spin-polarised): 13 to 15 s each on 4 vCPUs (Intel Xeon).", "PBEsol+U search for the lowest filling of the orbitals (20 atoms, 12 k-points, spin-polarised, light settings): 24 s on 4 vCPUs (AMD EPYC).", "Together these used 8.3 vCPU-hours."]}}